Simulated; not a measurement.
{"formula": "Bi2MnTe4", "space_group": "C2/m", "property": "refractive index and optical absorption", "method": {"name": "r²SCAN+rVV10 by independent particles, moved to HSE06's gap, without excitons, local fields, phonons or spin–orbit coupling", "program": "dft", "known_error": "In our test on PbTe, whose gap spin–orbit coupling nearly closes, this method falsely made it a solar cell of 28% efficiency."}, "notes": ["In a magnet one shift for all transitions is crude, and those within an ion's own shell, which colour many such crystals, are missing. With Bi, spin–orbit coupling could lower the edge by anything from almost nothing to about 1.2 eV, and no value from this spectrum is corrected for that. If p, d or f levels of Bi and Te form a band edge, spin–orbit coupling mixes them, which can brighten a weak or forbidden transition, though not one that parity forbids.", "Spin–orbit coupling, which is left out, may change the gap and this spectrum.", "The onsets share the error of HSE06's gap. In our tests on 44 magnetic insulators of 3d metals, HSE06 missed the measured gap, mostly an edge of absorption, by 0.7 eV on average, and was usually too wide.", "The remaining notes are on the crystal's structure and ground state.", "A non-collinear magnetic order, of which none was calculated, may be lower.", "The ground state's band edges weren't searched for again with spin–orbit coupling, so its gap with that may be too wide. The ground state's two gaps alone don't show whether spin–orbit coupling has inverted the bands.", "Without spin–orbit coupling, the gap in r²SCAN+rVV10 of a compound of Pb, Bi or Po can be far wider than the real one, as it is in PbTe and Bi₂Te₃.", "With spin–orbit coupling a gap in r²SCAN+rVV10 is usually too narrow, unless the bands are inverted, so it needn't be nearer the real one than the gap without.", "r²SCAN+rVV10 can choose the wrong magnetic order, or give one to a crystal that really has none."], "caution": "Some of these results are doubtful; see the notes after them.", "values": {"refractive_index_at_long_wavelengths": 4.24, "electronic_permittivity": 17.9, "refractive_index_at_589_nm": 5.62, "refractive_index_at_589_nm_by_polarisation": {"perpendicular to the ab plane": 4.77, "along a": 5.9, "along b": 6.11}, "birefringence_at_long_wavelengths": 0.321, "birefringence_at_589_nm": 1.339, "abbe_number": null, "onset_of_direct_absorption_at_1_per_μm_eV": 1.46, "onset_above_band_gap_eV": 0.1, "onset_of_direct_absorption_at_10_per_μm_eV": 1.59, "direct_absorption_at_589_nm_per_μm": 43, "efficiency_of_an_ideal_solar_cell_0.5_μm_thick_by_direct_absorption_percent": 30.5}, "structure": {"cell": {"a": 14.202, "b": 4.324, "c": 16.332, "beta": 115.98}, "sites": [["Bi", "4i", 0.2228, 0, 0.3756], ["Bi", "4i", 0.3531, 0, 0.1377], ["Mn", "2a", 0, 0, 0], ["Mn", "2c", 0, 0, 0.5], ["Te", "4i", 0.0179, 0, 0.1772], ["Te", "4i", 0.168, 0, 0.6809], ["Te", "4i", 0.3411, 0, 0.9528], ["Te", "4i", 0.4051, 0, 0.5617]], "relaxed_in": "r²SCAN+rVV10", "starting_structure": "a guess, made by putting other elements into another crystal's structure, and relaxing or resizing it with learned potentials"}, "ground_state": {"method": "r²SCAN+rVV10", "program": "dft", "energy_above_hull_meV_per_atom": 25, "magnetic_order": "antiferromagnetic"}, "notes_on_the_results": {"notes": ["Spin–orbit coupling takes much of r²SCAN+rVV10's gap, so this spectrum, which lacks it, may be far from the real one.", "Every transition is moved up by 0.33 eV, which makes the least direct gap 1.38 eV, as in HSE06. That is also its band gap, to within 0.02 eV.", "The transition across r²SCAN+rVV10's least direct gap is weak: its Kane energy 2|p|²/m is 0.47 eV, as a mean over polarisations. The first transition at that point whose mean Kane energy is 1 eV or more lies 0.31 eV higher.", "The polarisations' onsets lie close together: their spread, from where one reaches 1 per μm to where all do, is 0.03 eV.", "Up to 8 eV, the mean ε₂, smoothed by 0.1 eV, has a peak of 32 at 2.6 eV.", "Light of 589 nm lies above the direct gap, so the index there is the real part of a complex one, which we haven't tested and which can change fast with the wavelength. The mean index doesn't rise from 656 nm to 486, where it is 5.66 and 5.00, so it has no Abbe number.", "Sunlight (AM1.5G) offers 34.4 mA/cm² above the band gap of 1.36 eV, of which a film 500 nm thick on a mirror, with no reflection at its front, absorbs 31.3. With only the radiative loss of a perfect absorber with that gap, a film's efficiency would be 30.5%.", "The remaining notes are on the crystal's structure and ground state.", "Another structure of this formula, a measured one (COD 7210230) in space group R-3m, lies 13 meV per atom below the crystal."]}, "run_times": {"this_property": ["HSE06 single point with band energies (28 atoms, 8 k-points, bands at 9 k-points, spin-polarised): 2.4 min on 32 vCPUs (Intel Xeon).", "PBEsol+U single point (28 atoms, 4 k-points, spin-polarised): 19 s on 4 vCPUs (Intel Xeon).", "HSE06 single point (28 atoms, 8 k-points, spin-polarised): 33 s on 32 vCPUs (Intel Xeon).", "r²SCAN+rVV10 single point with independent-particle optics (28 atoms, 60 k-points, 30-point k-mesh for the optics, 393 bands, k·p interpolation between the k-points, spin-polarised): 2.3 min on 16 vCPUs (AMD EPYC).", "r²SCAN+rVV10 single point with independent-particle optics (28 atoms, 60 k-points, 1 k-point for the optics, 65 empty bands, spin-polarised): 3.9 min on 16 vCPUs (AMD EPYC).", "Together these used 3.2 vCPU-hours."]}}